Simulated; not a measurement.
{"formula": "GeAsTe3", "space_group": "P2_1/m", "property": "lattice thermal conductivity", "of": {"temperature_K": 300}, "method": {"name": "the phonons' Boltzmann equation with three-phonon, four-phonon and isotope scattering but none by electrons, and wave-like tunnelling between branches, on forces from r²SCAN+rVV10", "program": "The DFT code, phono3py 4.13 and FourPhonon 1.3, with our own scripts for the force constants", "known_error": "In our test on six metals, against the lattice's part in published calculations that have the electrons' scattering, three came within 15% and three were about 2 to 4 times too high, and four carbides and nitrides that we checked for their high values were 4 to 9 times too high."}, "notes": ["The crystal is taken as perfectly ordered, and any mixing of its elements on one kind of site, as in a solid solution, would usually lower the conductivity, and greatly if their masses differ widely.", "The conductivity is a mean over directions, for the perfect lattice as it is at 0 K, whether or not that survives to this temperature.", "The force constants were fitted to the forces in 142 randomly displaced supercells, without the long-range forces of Born charges, which need a gap.", "The strongest bonds set the cubic forces' share, which says little of a loosely held atom.", "The carriers' medians are weighted by the heat that each mode carries, and that of the free path needn't be the product of the other two. These medians follow whichever modes still carry the heat, so more scattering can raise them.", "The carriers' speed along a direction is only its part that way, and the figures that name no direction are of the mean.", "Branches are counted from the lowest at each wavevector.", "The phonons' mesh has 1,071 wavevectors, and a listed mode's share of the heat is that of all its equivalent wavevectors together. The modes nearest Γ also stand for the longer waves that the mesh misses, so their shares, and those of the lowest frequencies, depend on the mesh.", "Tunnelling between branches is in the conductivity, and is left out of the shares of the heat and of the medians.", "An element's sites are numbered in the order in which the structure lists them.", "The heat capacity and the diffusivity too are the vibrations' alone.", "The supercells' electrons are smeared by 0.2 eV, which weakens any anomaly that comes from the Fermi surface.", "Wavevectors q are in the reciprocal axes of the conventional cell.", "The values leave out spin–orbit coupling."], "caution": "Some of these results are doubtful; see the notes after them.", "values": {"conductivity_W_per_m_K": 0.77, "conductivity_by_axis_W_per_m_K": {"a": 0.46, "b": 1.1, "c": 0.66}, "principal_conductivities_W_per_m_K": [0.37, 0.84, 1.1], "isotopically_pure_conductivity_W_per_m_K": 0.78, "conductivity_in_100_nm_grains_W_per_m_K": 0.68, "conductivity_by_axis_within_one_100_nm_grain_W_per_m_K": {"a": 0.38, "b": 0.99, "c": 0.57}, "frequency_below_which_heat_is_carried_in_100_nm_grains_cm-1": {"50%": 34, "90%": 129}, "percent_of_heat_by_the_lowest_three_branches_in_100_nm_grains": 61, "lattice_thermal_diffusivity_mm2_per_s": 0.55, "isochoric_heat_capacity_MJ_per_m3_K": 1.41, "heat_carriers": {"median_free_path_nm": 7.4, "median_speed_km_per_s": 1.5, "median_lifetime_ps": 4.9, "percent_of_heat_capacity_that_carries_half_the_heat": 1.3}, "heat_carriers_along_the_best_direction": {"median_speed_km_per_s": 1.2, "median_lifetime_ps": 3.2, "percent_of_heat_capacity_that_carries_half_the_heat": 1.7}, "heat_carriers_along_the_worst_direction": {"median_speed_km_per_s": 0.95, "median_lifetime_ps": 10, "percent_of_heat_capacity_that_carries_half_the_heat": 0.25}, "frequency_below_which_heat_is_carried_cm-1": {"50%": 28, "90%": 117}, "percent_of_heat_by_frequency_cm-1": {"0 to 20": 34, "20 to 40": 31, "40 to 60": 12, "60 to 80": 6, "80 to 100": 5, "100 to 120": 2, "120 to 140": 3, "140 to 160": 3, "over 160": 4}, "percent_of_heat_by_branch": {"1": 22, "2": 25, "3": 20, "4": 5, "5": 4, "6": 1, "7 to 30": 23}, "modes_that_carry_the_most_heat": [{"branch": 3, "at": "q = (0, 1/17, 0)", "equivalent_wavevectors": 2, "frequency_cm-1": 17, "speed_km_per_s": 3.3, "lifetime_ps": 23, "percent_of_heat": 2.2}, {"branch": 2, "at": "q = (0, 1/17, 1/7)", "equivalent_wavevectors": 4, "frequency_cm-1": 13, "speed_km_per_s": 1.9, "lifetime_ps": 41, "percent_of_heat": 2.1}, {"branch": 3, "at": "q = (1/9, 0, 0)", "equivalent_wavevectors": 2, "frequency_cm-1": 14, "speed_km_per_s": 2.5, "lifetime_ps": 35, "percent_of_heat": 2.1}, {"branch": 3, "at": "q = (1/9, 1/17, 0)", "equivalent_wavevectors": 4, "frequency_cm-1": 21, "speed_km_per_s": 2.9, "lifetime_ps": 14, "percent_of_heat": 1.7}, {"branch": 2, "at": "q = (1/9, 0, −1/7)", "equivalent_wavevectors": 2, "frequency_cm-1": 8, "speed_km_per_s": 1.6, "lifetime_ps": 72, "percent_of_heat": 1.6}, {"branch": 3, "at": "q = (0, 0, 1/7)", "equivalent_wavevectors": 2, "frequency_cm-1": 15, "speed_km_per_s": 3.1, "lifetime_ps": 20, "percent_of_heat": 1.5}, {"branch": 1, "at": "q = (1/9, 0, 0)", "equivalent_wavevectors": 2, "frequency_cm-1": 7, "speed_km_per_s": 1.5, "lifetime_ps": 69, "percent_of_heat": 1.4}, {"branch": 3, "at": "q = (0, 1/17, 1/7)", "equivalent_wavevectors": 4, "frequency_cm-1": 22, "speed_km_per_s": 3.1, "lifetime_ps": 10, "percent_of_heat": 1.4}], "heat_capacity_weighted_anharmonic_linewidth_percent_of_frequency": 6.4, "cubic_forces_at_classical_thermal_displacements_percent_of_harmonic": 24, "four_phonon_percent_of_heat_carrying_phonons_scattering": 11, "tunnelling_percent_of_conductivity": 25}, "structure": {"cell": {"a": 7.128, "b": 3.934, "c": 10.529, "beta": 103.98}, "sites": [["Ge", "2e", 0.2267, 0.25, 0.0036], ["As", "2e", 0.3803, 0.25, 0.3507], ["Te", "2e", 0.5157, 0.25, 0.8295], ["Te", "2e", 0.7468, 0.25, 0.495], ["Te", "2e", 0.9672, 0.25, 0.1656]], "relaxed_in": "r²SCAN+rVV10", "starting_structure": "a calculated one from the Alexandria database"}, "ground_state": {"method": "r²SCAN+rVV10", "program": "dft", "energy_above_hull_meV_per_atom": 52, "magnetic_order": "none"}, "notes_on_the_results": {"notes": ["The direction of the lowest principal value lies 25° from a.", "In r²SCAN+rVV10 the crystal has no gap, or one of under 0.1 eV. Heat that electrons carry, which is most of a good metal's, is left out, and so is their scattering of phonons. In our test, InAs, InSb and black phosphorus, whose calculated gaps are under 0.1 eV, came within 13% of their measured conductivities. Cu, TiC and θ-TaN came within 15% of the lattice's part in published calculations that have that scattering, but W was 4 times as high. Al was about 2 to 3.5 times as high as published even without it. TiN, HfN, TaC and NbC, which were checked for their high values, were 4 to 9 times as high as published lattice parts.", "The conductivity would be 11% higher without four-phonon scattering, and 1% lower in the relaxation-time approximation.", "Our own correction for the longest sound waves, which phono3py's mesh samples poorly, gives 8% of the conductivity.", "The grains' walls are taken to scatter every phonon. The conductivity in grains includes 0.20 W/(m K) of tunnelling, which was calculated again with the walls' scattering added to the modes' widths. The values by axis within one grain include tunnelling.", "Tunnelling isn't calculated again for the mean values without four-phonon scattering and with one isotope of each element, but is held at 0.20 W/(m K).", "By the fitted force constants, the lowest optical mode at Γ is 38 cm⁻¹, with 61% of its kinetic energy on Te (30% on Te1 and 25% on Te2), 22% on As and 18% on Ge; and the lowest mode of the waves that double the cell, at q = (1/2, 0, 1/2), is 15 cm⁻¹, moving the atoms mostly along b, with 56% of its kinetic energy on Te (27% on Te3 and 18% on Te2), 27% on As and 17% on Ge. Under 40 cm⁻¹ the fit can be off by tens of cm⁻¹, and can hide a weak instability. A mode can be low because its atoms are heavy, so these shares needn't show which atom is held most loosely.", "At 300 K its phonons are strongly damped. Heat then also shifts their frequencies, which is left out, and can change the value by a third or more.", "A separate calculation of its harmonic spectrum, by frozen waves, found no imaginary mode at its own wavevectors.", "The remaining notes are on the crystal's structure and ground state.", "Another structure of this formula, one built by analogy with a form of SnGeTe₃, in space group P-31m, whose strongest bonds, judged by their lengths, form layers, lies 37 meV per atom below the crystal."]}, "run_times": {"this_property": ["Drawing of randomly displaced supercells: 2 s on 4 vCPUs (AMD EPYC).", "r²SCAN+rVV10 single point, 108 runs: from 39 s (30 atoms, 3×3×3 k-mesh) to 6.8 min (40 atoms, 3×3×3 k-mesh) on 4 vCPUs, summing to 3.8 h.", "r²SCAN+rVV10 single point, 29 runs: from 11 s (30 atoms, 3×3×3 k-mesh) to 1.8 min (50 atoms, 28 k-points) on 16 vCPUs, summing to 19 min.", "r²SCAN+rVV10 single point, 9 runs: from 3 s (40 atoms, 24 k-points) to 4 s (30 atoms, 80 k-points) on one H100 GPU, summing to 33 s.", "phono3py and FourPhonon, phonon Boltzmann transport with three-phonon scattering and randomly sampled four-phonon processes, after a fit of force constants to given forces (10 atoms, 1,071 three-phonon q-points): 6.2 min on 16 vCPUs (AMD EPYC).", "Together these used 22 vCPU-hours and 33 s of an H100."]}}